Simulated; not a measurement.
{"title": "Co-reactant's ligand exchange, on α-cristobalite SiO₂(101) with 4.9 single silanols per nm²: first In(NMe₂)₃ monomer binds at O–H and loses NMe₂ as HNMe₂; and in this step NH₃ replaces the grafted group's NMe₂ with NH₂, releasing HNMe₂", "sort": "co-reactant's ligand exchange", "process": "Steps of this sort occur in a co-reactant's half-cycle of atomic layer deposition. These molecules and this surface are one of many combinations that were calculated for comparison, and need not be a working process.", "equation": "O–In(NMe₂)₂* + NH₃ → O–In(NH₂)(NMe₂)* + HNMe₂", "notation": "A star marks what is bound to the surface. The atoms before a grafted atom count the surface's hydrogens that its ligands have taken, and it may be bonded to more. NMe₂ is dimethylamido.", "surface": "α-cristobalite SiO₂(101) with 4.9 single silanols per nm², carrying the product of O–H* + In(NMe₂)₃ → O–In(NMe₂)₂* + HNMe₂. Its In atom is bonded to one O and one OH of the face's own", "molecules": ["In(NMe₂)₃, tris(dimethylamido)indium", "NH₃, ammonia", "HNMe₂, dimethylamine"], "series": [{"series": "on α-cristobalite SiO₂(101) with 4.9 single silanols per nm²: first M(NMe₂)₃ binds at O–H and loses NMe₂ as HNMe₂; and in this step NH₃ replaces the grafted group's NMe₂ with NH₂, releasing HNMe₂", "what_changes": "the central atom M", "here": "In"}, {"series": "on α-cristobalite SiO₂(101) with 4.9 single silanols per nm²: first InL₃ binds at O–H and loses L as HL; and in this step NH₃ replaces the grafted group's L with NH₂, releasing HL", "what_changes": "the ligand L", "here": "NMe₂"}, {"series": "on α-cristobalite SiO₂(101) with 4.9 single silanols per nm²: first In(NMe₂)₃ monomer binds at O–H and loses NMe₂ as HNMe₂; and in this step HY replaces the grafted group's NMe₂ with Y, releasing HNMe₂", "what_changes": "the molecule HY", "here": "NH₃"}], "method": {"slab": "The slab was cut from the bulk crystal, with two sheets of tetrahedra. Its lowest layers are held at the bulk's places, and their cut bonds are capped with H. Its top was annealed with the learned potential PET-MAD-S 1.6, and r²SCAN+rVV10 then chose among several forms. The cell has r²SCAN+rVV10's own lattice constants. For this record DFT relaxed all but the 40 held atoms of the slab's 130 (InSi₃₂C₄H₂₇N₂O₆₄), in a periodic cell of 12.86 by 12.86 Å at 99° (1.63 nm²) that is 25 Å high. Any DFT that went into making the slab beforehand, as for its lattice constants, was done in our DFT code, another plane-wave PAW code.", "dft": "Plane-wave PAW DFT in VASP 6.6.1, with a cutoff of 500 eV, the Γ point alone, Gaussian smearing of 0.01 eV and a dipole correction. Each gas is one molecule in a box, at the same cutoff. The PAW datasets are VASP's C_GW_new, H_GW, In_d, N_GW_new, O_GW_new and Si, whose projectors are applied in real space on slabs. Structures were converged on r²SCAN+rVV10's own forces, to 0.03 eV/Å unless a doubt says otherwise, by our optimiser, in which a learned potential only chooses the next point. Each energy is then a single point from a fresh start, with its total moment held at a whole number. Where a closed shell on a slab had orbitals that polarise easily, or a narrow gap, a start with opposed moments was tried too, and a triplet if that won, if the gap was narrow or, in r²SCAN+rVV10, if one atom had filled and empty levels close together. A molecule with a small gap was tried at other total moments. Other methods began from r²SCAN+rVV10's moments, and on a slab kept an open shell's total. The lowest state is given, and that search can miss a lower one. The values in HSE06-D3(BJ), rev-vdW-DF2 and RPBE are such single points on r²SCAN+rVV10's structures, and not those methods' own minima or saddles. RPBE has no dispersion term, so can put a state that dispersion binds, as it does a large adsorbed molecule, far too high. Short launches in RPBE start each run, seed its spins, and print the charges of r²SCAN+rVV10's orbitals, which they then hold still. Their energies and forces, of which VASP can warn, aren't used.", "search": "Paths were searched with the potential PET-MAD (PET-MAD-S 1.6, learned from r²SCAN without spin), with D3(BJ) added. From 6 choices of reacting atoms it relaxed 224 poses with the bonds half made, tried to climb from 34 of them to saddles, and drove the bonds from 20 other starts, and found 25 paths, repeats included. The choices were of these sorts: at the grafted In, with the molecule's hydrogen going straight to the NMe₂; at the grafted In, with the molecule's proton passed on by an OH bonded to one Si; at the grafted In, with the molecule's proton passed on by an OH bonded to one In and one Si. A second learned potential made 161 further searches for saddles and relaxed 200 poses of the adsorbed gas. 6 of the lowest paths were then tried in DFT. The record gives one that runs downhill from the gas if there is one, and otherwise the lowest, preferring those without side reactions. Each saddle has a negative curvature in DFT, and was followed down on both sides. A lower path, or another reaction altogether, may exist. Any barrier between the gas and the path's start wasn't searched for in DFT.", "clusters": "A value “on a cluster” is the slab's in HSE06-D3(BJ), plus the named method's less HSE06-D3(BJ)'s on C2H16InN3O2Si, which is cut from each structure around the reacting atoms, with H on its 6 cut bonds. A gas is its own cluster. Those runs are PySCF's, all-electron and scalar-relativistic (X2C), with density fitting and no counterpoise correction. The functionals are in x2c-TZVPPall with added diffuse functions, and the VV10 and rVV10 terms are evaluated on densities that were converged without them. CCSD(T) is on restricted Hartree–Fock orbitals in x2c-TZVPPall, with a frozen core, and without the empty natural orbitals that MP2 and HSE06 hardly fill. MP2 adds those orbitals and the step to x2c-QZVPPall with diffuse functions, without extrapolating. Whatever the cluster leaves out, such as most of a molecule's binding by dispersion, stays the hybrid's. As a test of the cut, the change from r²SCAN+rVV10 to HSE06-D3(BJ) in the reaction energy differs by 0.02 eV between cluster and slab, or 3% of that value. In six other cases, ωB97M-V's values on a cluster lay a mean 0.07 eV (6%) from its values on the whole slab in our DFT code, mostly binding more, and 0.19 eV (25%) for one adsorption.", "zero_point_terms": "They are harmonic, from the vibrations of 19 atoms at and around the reacting bonds, with all the others held. Each is for r²SCAN+rVV10's own states, and needn't suit a method whose value is between others. DFT's are from central differences of 0.03 Å, which soften the turning of an X–H, so that a free H₂'s or HF's reads up to about 200i cm⁻¹. "}, "known_errors": ["This sort of step missed our check against measurements. Against 4 measured apparent activation energies, of silanes with silica's OH and of water with Al–CH₃, with zero-point terms added, r²SCAN+rVV10 was off by 0.27 eV on average (31% of their mean size), and too low in 2. On the same structures the error was 0.26 eV (30%) in HSE06-D3(BJ), 0.28 eV (33%) in rev-vdW-DF2, 0.48 eV (56%) in RPBE. Of 5 differences over 0.3 eV between those cases, r²SCAN+rVV10 had the right sign in 3, and was off by 0.45 eV (55%) on average. One reference was measured in supercritical CO₂, and one is our slope through two measured rates. No barrier of a metal precursor, or on a nitride, was checked. As a rough test of energies, one molecule's ligand exchanges in r²SCAN+rVV10 released this share of a whole cycle's measured heat, which includes the film's condensation: 72% for Al₂O₃. These checks, and any counts of repeated searches, are from calculations in our DFT code, another code. On our DFT code's structures for 81 cases, VASP's barriers and energies differed from that code's by a mean 0.016 eV in r²SCAN+rVV10 (1.4% of their mean size), by 0.009 eV or less in HSE06-D3(BJ) and RPBE (under 1%), and by 0.031 eV in rev-vdW-DF2 (3%). In the 38 quickest of 64 cases that were repeated whole, r²SCAN+rVV10's values differed by a median 0.013 eV (1%). But three of those searches ended with another path or site, and had values up to fourfold, or 1.5 eV, apart.", "In 97 random steps of this kind, searched with one potential, a second search with twice the tries found a path more than 0.1 eV lower, or one with no barrier, in 16, where barriers averaged 0.9 eV. Three slower ones hadn't ended, and neither search can find a mechanism that wasn't among its routes.", "In our DFT code, a finer k-mesh moved barriers and reaction energies by under 0.01 eV on average (under 1%), and by 0.17 eV at most.", "Energies are electronic ones, extrapolated to no smearing, with no zero-point, thermal or entropy terms and no spin–orbit coupling. They hold for this slab and coverage, and the slab's size wasn't varied for this case."], "doubts": ["Some of these results are doubtful; see the notes after them."], "reacting_bonds": {"site_and_mechanism": "at the grafted In, with the molecule's proton passed on by an OH bonded to one In and one Si", "bonds_to_form": ["In112–N131", "H132–O106", "H109–N123"], "bonds_to_break": ["N131–H132", "O106–H109"], "bonds_free_to_break_or_stay": ["In112–N123"]}, "outcome": "One saddle was found on the path. The path's largest rise is from the adsorbed complex to the products apart.", "values": [{"quantity": "barrier, for a later part of the step", "definition": "The energy of the saddle less that of the adsorbed complex. The path itself starts 0.35 eV above the latter, and no barrier between those two was calculated.", "eV": {"r²SCAN+rVV10": 0.39, "CCSD(T) on a cluster": 0.42, "HSE06-D3(BJ)": 0.29, "rev-vdW-DF2": 0.3, "RPBE": 0.0, "ωB97M-V on a cluster": 0.43}, "agreement": "The slab's 3 methods with dispersion span 0.10 eV, or 26% of r²SCAN+rVV10's value.", "zero_point_term_to_add_eV": {"r²SCAN+rVV10": -0.06}}, {"quantity": "saddle's energy from the gas, for a later part of the step", "definition": "The energy of the saddle less that of the reactants apart. It's negative where the saddle lies below the gas's level.", "eV": {"r²SCAN+rVV10": -0.5, "CCSD(T) on a cluster": -0.42, "HSE06-D3(BJ)": -0.52, "rev-vdW-DF2": -0.46, "RPBE": -0.36, "ωB97M-V on a cluster": -0.44}, "agreement": "The slab's 3 methods with dispersion agree on the sign, and span 0.06 eV, or 12% of r²SCAN+rVV10's value. RPBE, without dispersion, has the same sign as r²SCAN+rVV10.", "zero_point_term_to_add_eV": {"r²SCAN+rVV10": 0.05}}, {"quantity": "reverse barrier, for a part of the step", "definition": "The energy of the saddle less that of the path's end.", "eV": {"r²SCAN+rVV10": 0.08, "CCSD(T) on a cluster": 0.16, "HSE06-D3(BJ)": 0.09, "rev-vdW-DF2": 0.06, "RPBE": 0.1, "ωB97M-V on a cluster": 0.15}, "agreement": "The slab's 3 methods with dispersion span 0.03 eV.", "zero_point_term_to_add_eV": {"r²SCAN+rVV10": -0.07}}, {"quantity": "largest rise", "definition": "Each method's own largest rise from one state to a later one, between the reactants and the products, among the states that it calculated. In r²SCAN+rVV10 it's from the adsorbed complex to the products apart.", "eV": {"r²SCAN+rVV10": 1.61, "CCSD(T) on a cluster": 1.59, "HSE06-D3(BJ)": 1.42, "rev-vdW-DF2": 1.42, "RPBE": 0.75, "ωB97M-V on a cluster": 1.6}, "agreement": "The slab's 3 methods with dispersion span 0.19 eV, or 12% of r²SCAN+rVV10's value.", "zero_point_term_to_add_eV": {"r²SCAN+rVV10": -0.07}}, {"quantity": "adsorption energy", "definition": "The energy of the adsorbed complex less that of the reactants apart. It's negative where the gas binds, before it reacts. Only places near the reacting sites were searched.", "eV": {"r²SCAN+rVV10": -0.89, "CCSD(T) on a cluster": -0.84, "HSE06-D3(BJ)": -0.82, "rev-vdW-DF2": -0.76, "RPBE": -0.36, "ωB97M-V on a cluster": -0.87}, "agreement": "The slab's 3 methods with dispersion agree on the sign, and span 0.13 eV, or 15% of r²SCAN+rVV10's value. RPBE, without dispersion, has the same sign as r²SCAN+rVV10.", "zero_point_term_to_add_eV": {"r²SCAN+rVV10": 0.11}}, {"quantity": "reaction energy", "definition": "The energy of the products apart less that of the reactants apart. It's negative where the step releases energy. The surface after was relaxed from this path's end, and may not be in its lowest form.", "eV": {"r²SCAN+rVV10": 0.72, "CCSD(T) on a cluster": 0.75, "HSE06-D3(BJ)": 0.6, "rev-vdW-DF2": 0.67, "RPBE": 0.28, "ωB97M-V on a cluster": 0.73}, "agreement": "The slab's 3 methods with dispersion agree on the sign, and span 0.12 eV, or 17% of r²SCAN+rVV10's value. RPBE, without dispersion, has the same sign as r²SCAN+rVV10.", "zero_point_term_to_add_eV": {"r²SCAN+rVV10": 0.04}}, {"quantity": "reaction energy to the lowest product found", "definition": "The same equation's energy, to the lowest product of a separate search over sites and conformers, which a learned potential proposed and DFT relaxed. No path to that product was calculated. This case's series take this value. Its route or site, before it relaxed: at the grafted In, with the molecule's proton passed on by an OH bonded to one Si. In it O100 is bonded to H132 and Si76; In112 is bonded to O98, N123, N131 and O106; N131 is bonded to H134, H133 and In112; H132 is bonded to O100.", "eV": {"r²SCAN+rVV10": -0.01, "HSE06-D3(BJ)": -0.04, "rev-vdW-DF2": 0.01, "RPBE": -0.29}, "agreement": "The slab's 3 methods with dispersion lie on both sides of zero, and span 0.05 eV."}, {"quantity": "reaction energy before anything leaves", "definition": "The energy of the path's end less that of the reactants apart.", "eV": {"r²SCAN+rVV10": -0.58, "CCSD(T) on a cluster": -0.58, "HSE06-D3(BJ)": -0.62, "rev-vdW-DF2": -0.53, "RPBE": -0.47, "ωB97M-V on a cluster": -0.59}, "agreement": "The slab's 3 methods with dispersion agree on the sign, and span 0.09 eV, or 16% of r²SCAN+rVV10's value. RPBE, without dispersion, has the same sign as r²SCAN+rVV10.", "zero_point_term_to_add_eV": {"r²SCAN+rVV10": 0.13}}, {"quantity": "desorption energy of what leaves", "definition": "The energy of the products apart less that of the path's end. It includes the surface's relaxation afterwards, and no barrier to it was searched for.", "eV": {"r²SCAN+rVV10": 1.3, "CCSD(T) on a cluster": 1.33, "HSE06-D3(BJ)": 1.22, "rev-vdW-DF2": 1.19, "RPBE": 0.75, "ωB97M-V on a cluster": 1.32}, "agreement": "The slab's 3 methods with dispersion agree on the sign, and span 0.11 eV, or 8% of r²SCAN+rVV10's value. RPBE, without dispersion, has the same sign as r²SCAN+rVV10.", "zero_point_term_to_add_eV": {"r²SCAN+rVV10": -0.09}}], "notes": ["No rate is given, since the barrier or the vibrations that were calculated don't support one.", "HSE06-D3(BJ)'s exact exchange is on VASP's coarser grid (PRECFOCK = Fast). "], "states": {"about": "All of these are r²SCAN+rVV10's, unless a key names another method. An atom's number is its place in the cell, and a bonded neighbour is any atom within about 1.3 times the sum of the covalent radii, which at a saddle can be a mere contact. Energies count from the surface before the step, with any arriving gas far away. An imaginary wavenumber is from DFT's curvature along a direction that the optimiser's model gave, so its size is roughly a lower limit. Stiff vibrations are the harmonic ones above 1300 cm⁻¹, of the atoms around the reacting bonds alone. A slab's gap and edges are those of the whole thin slab at its k-points, surface states and underside included, so they aren't the material's own. Where a molecule has no bound empty level, its LUMO is a state of its box. The dipole is the whole cell's, and is positive where its positive end is on top. Bader's charges are from VASP's smooth valence density, in basins that critic2 found, and in tests lay up to 0.23 e from those of our DFT code (about 6% of Si's, and 10% of H's). ", "in_order": [{"state": "the surface before the step", "is": "a minimum", "lengths_Å": {"H109–N123": 4.13, "O106–H109": 0.99, "In112–N123": 2.09}, "bonded_neighbours_Å": {"O106": "H109 0.99, Si82 1.68, In112 2.28", "H109": "O106 0.99", "In112": "O98 2.00, O106 2.28, N123 2.09, N114 2.11", "N123": "C124 1.46, C122 1.46, In112 2.09"}, "bader_charges_e": {"O106": -1.47, "H109": 0.69, "In112": 1.73, "N123": -1.2}, "gap_eV": {"r²SCAN+rVV10": 3.74, "HSE06-D3(BJ)": 4.72}, "band_edges_from_the_vacuum_eV": {"r²SCAN+rVV10": {"highest_filled": -5.6, "lowest_empty": -1.86}, "HSE06-D3(BJ)": {"highest_filled": -6.25, "lowest_empty": -1.54}}, "dipole_e_Å": 0.67}, {"state": "the arriving gas", "is": "a molecule of NH₃", "lengths_Å": {"N131–H132": 1.01}, "stiff_vibrations_per_cm": [1663, 1665, 3449, 3570, 3574], "bonded_neighbours_Å": {"N131": "H133 1.01, H132 1.01, H134 1.01", "H132": "N131 1.01"}, "bader_charges_e": {"N131": -1.23, "H132": 0.41}, "homo_lumo_gap_eV": {"r²SCAN+rVV10": 6.21, "HSE06-D3(BJ)": 6.75}}, {"state": "the adsorbed complex", "is": "a minimum off the path, the lowest that was found with the gas whole, which may lie at another site", "energy_eV": -0.89, "lengths_Å": {"N131–H132": 1.02, "N131–In112": 2.41, "H132–In112": 2.76}, "bonded_neighbours_Å": {"In112": "O98 2.02, O106 2.44, N123 2.11, N114 2.13, N131 2.41", "N131": "H134 1.01, H133 1.02, H132 1.02, In112 2.41", "H132": "N131 1.02"}, "bader_charges_e": {"In112": 1.76, "N131": -1.29, "H132": 0.48, "sum over the atoms from the gas": 0.11}, "gap_eV": {"r²SCAN+rVV10": 3.96, "HSE06-D3(BJ)": 4.75}, "dipole_e_Å": 1.01}, {"state": "the path's start", "is": "a minimum", "energy_eV": -0.54, "lengths_Å": {"In112–N131": 2.15, "H132–O106": 1.57, "H109–N123": 1.06, "N131–H132": 1.08, "O106–H109": 1.66, "In112–N123": 2.22}, "other_bonds_since_the_reactants": "O106–In112 parted"}, {"state": "the saddle", "is": "a saddle", "energy_eV": -0.5, "lengths_Å": {"In112–N131": 2.11, "H132–O106": 1.27, "H109–N123": 1.03, "N131–H132": 1.23, "O106–H109": 1.99, "In112–N123": 2.26}, "angles_deg": {"H132–N131–In112": 100, "N123–In112–N131": 93, "N131–H132–O106": 169, "H109–O106–H132": 92, "O106–H109–N123": 134, "In112–N123–H109": 102}, "imaginary_wavenumber_per_cm": 386, "bonded_neighbours_Å": {"O106": "Si82 1.58", "H109": "N123 1.03", "In112": "N114 2.05, N131 2.11, N123 2.26, O98 2.05", "N123": "H109 1.03, C124 1.47, C122 1.48, In112 2.26", "N131": "H134 1.01, H133 1.02, H132 1.23, In112 2.11", "H132": "N131 1.23"}, "bader_charges_e": {"O106": -1.52, "H109": 0.51, "In112": 1.7, "N123": -1.23, "N131": -1.37, "H132": 0.59}, "gap_eV": {"r²SCAN+rVV10": 3.53, "HSE06-D3(BJ)": 4.47}, "dipole_e_Å": 0.89, "other_bonds_since_the_reactants": "O106–In112 parted"}, {"state": "the path's end", "is": "a minimum", "energy_eV": -0.58, "lengths_Å": {"In112–N131": 2.07, "H132–O106": 1.03, "H109–N123": 1.02, "N131–H132": 1.64, "O106–H109": 2.28, "In112–N123": 2.29}, "bonded_neighbours_Å": {"O106": "H132 1.03, Si82 1.61", "H109": "N123 1.02", "In112": "N114 2.05, N131 2.07, N123 2.29, O98 2.07", "N123": "H109 1.02, C124 1.47, C122 1.47, In112 2.29", "N131": "H134 1.01, H133 1.02, In112 2.07", "H132": "O106 1.03"}, "bader_charges_e": {"O106": -1.53, "H109": 0.48, "In112": 1.67, "N123": -1.21, "N131": -1.33, "H132": 0.67}, "gap_eV": {"r²SCAN+rVV10": 3.45, "HSE06-D3(BJ)": 4.35}, "dipole_e_Å": 0.72, "other_bonds_since_the_reactants": "O106–In112 parted"}, {"state": "the surface after the step", "is": "a minimum", "lengths_Å": {"In112–N131": 2.06, "H132–O106": 1.01, "N131–H132": 1.63}, "stiff_vibrations_per_cm": [1539, 2795, 3429, 3536], "bonded_neighbours_Å": {"O106": "H132 1.01, Si82 1.59", "In112": "N114 2.01, N131 2.06, O98 2.04", "N131": "H134 1.02, H133 1.02, In112 2.06", "H132": "O106 1.01"}, "bader_charges_e": {"O106": -1.54, "In112": 1.64, "N131": -1.35, "H132": 0.69}, "gap_eV": {"r²SCAN+rVV10": 2.99, "HSE06-D3(BJ)": 3.91}, "band_edges_from_the_vacuum_eV": {"r²SCAN+rVV10": {"highest_filled": -5.17, "lowest_empty": -2.18}, "HSE06-D3(BJ)": {"highest_filled": -5.77, "lowest_empty": -1.86}}, "dipole_e_Å": 0.36, "other_bonds_since_the_reactants": "O106–In112 parted"}, {"state": "the leaving gas", "is": "a molecule of C₂H₇N", "lengths_Å": {"H109–N123": 1.01}, "bonded_neighbours_Å": {"H109": "N123 1.01", "N123": "H109 1.01, C122 1.45, C124 1.45"}, "bader_charges_e": {"H109": 0.4, "N123": -1.14}, "homo_lumo_gap_eV": {"r²SCAN+rVV10": 5.13, "HSE06-D3(BJ)": 5.61}}]}, "structures": {"about": "Positions in Å of the reacting groups and the atoms that hold them, with the vacuum along +z. The slab is periodic in its plane, so two bonded atoms may be printed a cell apart. The minima and saddles are r²SCAN+rVV10's.", "the path's start": "Si82 3.36 2.73 12.90; O98 3.88 -1.51 13.86; O106 3.17 2.07 14.32; H109 4.12 1.43 15.51; In112 3.14 -0.97 15.69; N114 3.22 -2.44 17.12; C122 3.64 1.40 17.51; N123 4.31 0.80 16.34; C124 5.75 0.63 16.59; H125 3.63 0.70 18.34; H126 4.15 2.32 17.81; H127 2.61 1.66 17.24; H128 6.20 1.59 16.86; H129 5.90 -0.07 17.42; H130 6.24 0.23 15.71; N131 1.46 0.25 15.12; H132 2.00 1.12 14.75; H133 0.96 -0.12 14.31; H134 0.76 0.54 15.79", "the saddle": "Si82 3.38 2.74 12.88; O98 3.89 -1.53 13.88; O106 3.25 2.08 14.31; H109 4.55 1.20 15.53; In112 3.06 -1.00 15.68; N114 3.09 -2.45 17.14; C122 3.77 1.43 17.39; N123 4.47 0.61 16.38; C124 5.78 0.16 16.87; H125 3.45 0.79 18.21; H126 4.44 2.21 17.78; H127 2.92 1.92 16.92; H128 6.38 1.02 17.21; H129 5.63 -0.50 17.72; H130 6.32 -0.36 16.09; N131 1.59 0.39 15.09; H132 2.32 1.29 14.67; H133 1.06 0.05 14.29; H134 0.91 0.72 15.76", "the path's end": "Si82 3.39 2.73 12.85; O98 3.88 -1.50 13.85; O106 3.30 2.13 14.33; H109 4.73 0.95 15.67; In112 2.97 -1.13 15.68; N114 3.23 -2.71 16.96; C122 3.80 1.25 17.44; N123 4.49 0.38 16.48; C124 5.70 -0.22 17.08; H125 3.43 0.65 18.27; H126 4.49 2.01 17.85; H127 2.97 1.76 16.95; H128 6.31 0.55 17.56; H129 5.39 -0.95 17.82; H130 6.29 -0.71 16.30; N131 1.57 0.33 15.23; H132 2.54 1.51 14.62; H133 0.97 0.03 14.46; H134 0.93 0.59 15.97"}, "notes_on_the_results": {"doubts": ["The prepared surface is metastable. In r²SCAN+rVV10 the step before also gave a product 1.17 eV lower, in which a further proton or ligand had moved.", "At the path's start O106–H109 parted already. No saddle was located for that, and one may lie higher.", "One of the potential's lowest adsorbed complexes reacted as DFT relaxed it, by this step or another, so there may be a way with no barrier, or a deeper well before the saddle.", "This path's product lies 0.7 eV above the lowest that was found in r²SCAN+rVV10, so the rise to it is this path's alone, and the step's may be far lower."]}, "run_times": ["search for the lowest product with the learned potential PET-MAD and D3(BJ), 2 runs (134 to 140 atoms): 430 to 884 s each on 16 vCPUs (Intel Xeon).", "first guesses at the step's saddles with the learned potential PET-MAD and D3(BJ), 2 runs (134 to 140 atoms): 408 to 549 s each on 16 vCPUs (Intel Xeon).", "relaxations with a learned potential, and not DFT, 3 runs (124 to 134 atoms): 19 to 69 s each on one shared H100.", "checks of the proposed structures with the learned potential PET-MAD and D3(BJ), 3 runs (134 to 140 atoms): 71 to 520 s each on 8 vCPUs (AMD EPYC, Intel Xeon).", "search for the step's paths with the learned potential PET-MAD and D3(BJ) (134 atoms): 5,685 s on 16 vCPUs (AMD EPYC).", "searches for saddles and their ends with a learned potential, and not DFT, 3 runs (134 atoms): 21 to 189 s each on one shared H100.", "single points of a molecule or a capped cluster in HSE06-D3(BJ), ωB97M-V, r²SCAN+rVV10, in a triple-zeta basis, in PySCF, 7 runs (4 to 25 atoms): 7 to 252 s each on 8 vCPUs (AMD EPYC, Intel Xeon).", "CCSD(T) of a molecule or a capped cluster in a triple-zeta basis, with MP2 in a quadruple-zeta one, in PySCF, 5 runs (15 to 25 atoms): 266 to 2,013 s each on 16 vCPUs (AMD EPYC, Intel Xeon).", "CCSD(T) of a molecule or a capped cluster in a triple-zeta basis, with MP2 in a quadruple-zeta one, in PySCF, 2 runs (4 to 10 atoms): 7 to 22 s each on 8 vCPUs (AMD EPYC, Intel Xeon)."]}